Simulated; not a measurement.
{"formula": "Li2C2O4", "space_group": "P2_1/c", "property": "a calculation that gave no result", "of": {"calculation": "the vibrations' shifts with pressure"}, "method": {"name": "the vibrations' shifts with pressure, for the crystal as relaxed in r²SCAN", "program": "dft"}, "notes": ["The remaining notes are on the crystal's structure and ground state.", "The gap in r²SCAN is typically 20 to 30% too narrow, by our tests."], "structure": {"cell": {"a": 3.327, "b": 5.145, "c": 9.304, "beta": 104.84}, "sites": [["Li", "4e", 0.1396, 0.0226, 0.2097], ["C", "4e", 0.4037, 0.1343, 0.5096], ["O", "4e", 0.1514, 0.2252, 0.3976], ["O", "4e", 0.5126, 0.2354, 0.6368]], "relaxed_in": "r²SCAN", "starting_structure": "a calculated one from the Materials Project"}, "ground_state": {"method": "r²SCAN", "program": "dft", "energy_above_hull_meV_per_atom": 59, "magnetic_order": "none"}, "notes_on_the_results": {"notes": ["No shifts with pressure are given, since the stress doesn't follow the strain smoothly, as happens near a transition."]}, "run_times": {"this_calculation": ["r²SCAN relaxation in a fixed cell, 9 runs (16 atoms, 240 k-points): from 9 s (4 steps) to 18 s (6 steps) on 16 vCPUs (AMD EPYC), summing to 2.1 min."]}}